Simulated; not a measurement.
{"about": "The threshold displacement energy is the least kinetic energy that one atom of a crystal has to be given for a defect to be left behind. It decides which ions and electrons damage the crystal in plasma etching, ion implantation and electron microscopy, and it depends strongly on the direction of the kick.", "case": "Si, bonded to 4 Si, in Si (diamond structure), kicked in one direction (random direction 1, along [0.69 1 −0.38], 54° from pointing at a bonded neighbour)", "series": ["Displacing Si, bonded to 4 Si, in Si (diamond structure), as the kick's direction (indexed in cubic axes) changes", "Displacing an atom A, bonded to 4 A, in crystals A of the diamond structure, with the kick's direction fixed (random direction 1, along [0.69 1 −0.38], 54° from pointing at a bonded neighbour), as the crystal changes"], "method": "Born–Oppenheimer molecular dynamics in r²SCAN, in VASP (plane waves to 300 eV, the PAW files Si, one mean-value k-point, no spin, and Gaussian smearing of 0.1 eV), in a cell of 144 atoms at the lattice constants of r²SCAN. One atom of the relaxed crystal is given the kick, and our own velocity Verlet integrator moves the atoms on VASP's forces. Friction on the half of the atoms that lie farthest from the kick stands in for the rest of the crystal. A trajectory ends once every atom is back on a site of its own element, though not necessarily its first one, or once the damage has stopped changing. In this crystal the damage was watched for twice as long as in others, and wasn't relaxed, so it's read from the last, warm frame. Its thresholds may therefore be too low. In a test with a classical potential, 2 of the 18 vacancies that this rule found healed when they were relaxed, and one became a bond defect. In this crystal's own trajectories, some damage healed only after 0.6 to 1.2 ps, but all 16 of the thresholds' pairs that were followed to about 3 ps lasted. The kick is raised in strides of 20%, or more while no atom gets far, and the first stride that leaves damage is halved. Where an atom first went over 1.8 bonds and came back, at under two thirds of the threshold, the kicks 9.5% on either side are tried too.", "limits": "The nuclei are classical and start at rest, with no thermal or zero-point motion, which would blur the threshold. The electrons stay in their lowest state without spin, so excited states and doping play no part. The cell as a whole is neutral, though a vacancy and an interstitial in it can take opposite charges. Damage counts as lasting if it's still there at the end, however small the barrier to its healing, so much of it may not survive at room temperature. A stronger kick doesn't always leave more damage, and a narrow window of damage can be missed between the kicks that were tried, or below them.", "tests_of_the_method": "The cell's size, the friction and the rules for ending a trajectory were tested without DFT, on 180 thresholds in eight classical models of Si, diamond, SiC, GaN, CdTe, quartz and MgO, against longer runs in cells of about 4,000 atoms with no friction, and with the damage relaxed in both. Of the thresholds for any damage, 60% were the same and 86% within 20%, but 8% differed by over a factor of 1.5, and those for a vacancy and an interstitial did about as well. In the same models a search in steps of 9.5% found a lower window of damage in a tenth of the cases, a median 30% lower. The PAW files' errors at short range are from two free atoms' energy in r²SCAN, in VASP at 400 eV, less that with all electrons, in PySCF. Of 24 relaxed vacancy–interstitial pairs that were drawn at random (in Al2O3, AlN, GaAs, Ge, MgO, Si3N4, SiC, SiGe, SiO2), and run for 0.5 ps at about 250 K, 24 lasted. ", "lab_check": "In tetrahedral semiconductors this method passed its check against measurements. It sets r²SCAN's least threshold for a vacancy and an interstitial, over 10 to 16 directions, against one study's least threshold for each atom, as measured by irradiation with electrons: Si in Si, 10.4 against 12.9 eV (−19%, Loferski and Rappaport, Phys. Rev. 111, 432 (1958)); Ge in Ge, 9.52 against 14.5 eV (−34%, Loferski and Rappaport, Phys. Rev. 111, 432 (1958)); C in diamond, 31.1 against 35 eV (−11%, Phys. Rev. B 14, 3690 (1976)); C in SiC (3C), 18 against 21 eV (−14%, Limoge, C. R. Physique 9, 370 (2008)); As in GaAs, 10.4 against 10 eV (+4%, Barry et al., IEEE Trans. Nucl. Sci. 37, 1726 (1990)); P in InP, 10.4 against 8 eV (+30%, Massarani and Bourgoin, Phys. Rev. B 34, 2470 (1986)); Ga in GaN, 23.7 against 19 eV (+25%, IEEE Trans. Nucl. Sci. (2002)). The median error is 19%, against a pass mark of 25%. Of the 13 pairs whose measured values differ by a factor of 1.5 or more, 11 are in the right order, against a mark of 80%, and the error in their log ratios is 32% of those ratios' size, against a mark of 50%. Our rule for an empty site was changed after InP's first results had been seen. That is 7 of the 14 atoms that were planned, and the rest were left out for their cost and their little use in chips. Indium in InP wasn't among them, as its two measurements disagree (3 to 4 eV, and 6.7), but our 10.4 eV is at least 55% over both, and with 6.7 the pairs' order would just miss its mark. Our damage may be among any element and has to last only a picosecond or less, whereas a measurement is put down to one element, and sees only defects that last far longer.", "crystal_in_r²SCAN": {"name": "Si (diamond structure)", "axes_in_which_directions_are_indexed_Å": {"a": [5.44, 0.0, 0.0], "b": [0.0, 5.44, 0.0], "c": [0.0, 0.0, 5.44]}, "volume_per_atom_Å³": 20.12, "masses_Da": {"Si": 28.08}, "shortest_distance_between_the_supercell's_images_Å": 15.9, "the_struck_atom's_bonds_Å": {"Si": [2.36, 2.36, 2.36, 2.36]}, "the_struck_atom's_Bader_charge": 0.0, "mean_Bader_charges": {"Si": 0.0}}, "direction": {"name": "random direction 1, along [0.69 1 −0.38], 54° from pointing at a bonded neighbour", "unit_vector": [0.543, 0.784, -0.302], "atoms_near_its_line": [{"element": "Si", "ahead_Å": 0.74, "aside_Å": 2.24}, {"element": "Si", "ahead_Å": 1.39, "aside_Å": 1.9}, {"element": "Si", "ahead_Å": 3.61, "aside_Å": 1.33}, {"element": "Si", "ahead_Å": 4.35, "aside_Å": 1.2}]}, "threshold_displacement_energy_in_r²SCAN": {"for_any_lasting_damage": {"eV": 11.4, "between_eV": [10.9, 11.9]}, "for_a_vacancy_and_an_interstitial": {"eV": 11.4, "between_eV": [10.9, 11.9]}, "about": "Each is the middle of the two kicks that it lies between. The second needs an empty site: one that is left over when as many sites as possible are each given an atom of their own, within 0.8 of their shortest bond, or 0.65 for an atom of another element that has a nearer site. Since this crystal's frames are warm, the atom that started on a site also fills it from within a whole bond, if it's on no other site. The second is usually sought up to three times the first, or 153 eV. The first also counts switched bonds and swapped atoms. Either counts damage among any of the crystal's elements, and not only the struck one."}, "kicks_tried_in_r²SCAN": [{"kick_eV": 6.91, "outcome": "no damage: the crystal healed", "farthest_move_of_the_struck_atom_Å": 2.18, "most_kinetic_energy_of_another_atom_eV": 2.2, "fs": 183, "steps": 57, "drift_in_energy_as_percent_of_the_kick": 0.2}, {"kick_eV": 8.29, "outcome": "no damage: the crystal healed", "farthest_move_of_the_struck_atom_Å": 2.55, "most_kinetic_energy_of_another_atom_eV": 2.2, "fs": 203, "steps": 64, "drift_in_energy_as_percent_of_the_kick": 0.0}, {"kick_eV": 9.95, "outcome": "no damage: the crystal healed", "farthest_move_of_the_struck_atom_Å": 3.02, "most_kinetic_energy_of_another_atom_eV": 3.1, "fs": 345, "steps": 108, "drift_in_energy_as_percent_of_the_kick": -0.3}, {"kick_eV": 10.9, "outcome": "no damage: the crystal healed", "farthest_move_of_the_struck_atom_Å": 3.34, "most_kinetic_energy_of_another_atom_eV": 4.3, "fs": 359, "steps": 119, "drift_in_energy_as_percent_of_the_kick": 0.0}, {"kick_eV": 11.9, "outcome": "damage (empty sites: 1 Si; atoms between sites or sharing one: 1 Si)", "farthest_move_of_the_struck_atom_Å": 5.02, "most_kinetic_energy_of_another_atom_eV": 0.7, "fs": 538, "steps": 127, "drift_in_energy_as_percent_of_the_kick": 0.1}], "course_of_the_weakest_damaging_kick_in_r²SCAN": {"kick_eV": 11.9, "columns": ["fs", "the struck atom's distance from its site, Å", "its kinetic energy, eV", "the cell's potential energy, eV"], "rows": [[3.75, 0.34, 11.27, 0.64], [5.03, 0.45, 10.85, 1.05], [7.67, 0.67, 9.87, 1.98], [11.87, 1.0, 8.47, 3.18], [16.39, 1.33, 7.51, 3.81], [24.54, 1.88, 5.98, 5.2], [36.32, 2.52, 3.27, 7.77], [57.32, 3.2, 1.18, 9.21], [85.49, 3.68, 0.22, 10.5]], "highest_potential_energy": {"eV": 10.81, "as_percent_of_the_kick": 91, "fs": 100.4, "the_struck_atom's_distance_from_its_site_Å": 3.83}, "most_kinetic_energy_of_another_atom": {"element": "Si", "eV": 0.75, "fs": 189.8}, "closest_approaches_Å": {"Si–Si": 2.02}, "error_of_the_PAW_files_for_two_free_atoms_that_close_as_percent_of_the_kick": "No two atoms came within the range that was tested."}, "what_it_leaves_in_r²SCAN": {"kick_eV": 11.9, "the_struck_atom_ends": "between sites, 4.8 Å from its start", "empty_sites": [{"element": "Si", "from_the_struck_atom's_site_Å": 2.36}], "atoms_out_of_place": 1, "those_atoms": [{"atom": "the struck Si (number 0)", "moved_Å": 4.81, "nearest_site": "Si", "from_that_site_Å": 2.21, "from_the_nearest_empty_site_or_its_periodic_image_Å": 4.43, "neighbours_Å": [["Si", 2.34], ["Si", 2.36], ["Si", 2.46], ["Si", 2.58], ["Si", 2.6], ["Si", 2.64], ["Si", 2.64]]}], "atoms_that_took_a_like_atom's_site": 1}, "energies_by_method": {"about": "Single points in VASP, without spin, on the r²SCAN structures from the kick of 11.9 eV, each less the perfect cell's energy in the same method. They show how far the methods agree on the energies behind the threshold, and aren't thresholds themselves.", "potential_energy_of_its_highest_frame": {"r²SCAN": {"eV": 10.81}, "PBEsol": {"eV": 9.05, "percent_over_r²SCAN": -16.3}, "RPBE": {"eV": 9.65, "percent_over_r²SCAN": -10.7}, "HSE06": {"eV": 11.22, "percent_over_r²SCAN": 3.8}, "with_other_settings": {"r²SCAN on four k-points": {"eV": 10.77, "percent_over_r²SCAN": -0.4}, "r²SCAN at 500 eV, with the PAW files Si_GW": {"eV": 10.73, "percent_over_r²SCAN": -0.7}}, "the_methods_agree_on_its_sign": true}}, "projectiles_from_r²SCAN's_threshold_for_any_damage": {"about": "The least energy with which each could hand a free atom of this element 11.4 eV, in one head-on collision. These aren't a real ion's thresholds: it loses energy on its way in and pushes on several atoms at once, but in a compound can hand on more by way of another element's atom.", "ions_eV": {"H": 85.2, "He": 26.1, "B": 14.2, "F": 11.8, "Ar": 11.8, "As": 14.4, "Xe": 19.6}, "electron_keV": 129.0}, "further_tests": ["When the r²SCAN trajectory of the kick of 11.9 eV was followed further, the crystal still had a vacancy after 3.1 ps."], "structures": {"about": "Lengths are in Å, positions are Cartesian, and atoms are counted from 0.", "primitive_cell": {"symbols": ["Si", "Si"], "cell": [[0.0, 2.72, 2.72], [2.72, 0.0, 2.72], [2.72, 2.72, 0.0]], "positions": [[4.0801, 4.0801, 4.0801], [0.0, 0.0, 0.0]]}, "struck_atom_of_the_primitive_cell": 0, "supercell_in_primitive_vectors": [[-5, 2, 2], [-2, 5, -1], [-1, -2, -2]], "struck_atom_of_the_supercell": {"number": 0, "starts_at": [12.24, -17.68, -4.08]}, "supercell_after_the_kick_of_11.9_eV": {"symbols": ["Si", "Si", "Si", "Si", "Si", "Si", "Si", "Si", "Si", "Si", "Si", "Si", "Si", "Si", "Si", "Si", "Si", "Si", "Si", "Si", "Si", "Si", "Si", "Si", "Si", "Si", "Si", "Si", "Si", "Si", "Si", "Si", "Si", "Si", "Si", "Si", "Si", "Si", "Si", "Si", "Si", "Si", "Si", "Si", "Si", "Si", "Si", "Si", "Si", "Si", "Si", "Si", "Si", "Si", "Si", "Si", "Si", "Si", "Si", "Si", "Si", "Si", "Si", "Si", "Si", "Si", "Si", "Si", "Si", "Si", "Si", "Si", "Si", "Si", "Si", "Si", "Si", "Si", "Si", "Si", "Si", "Si", "Si", "Si", "Si", "Si", "Si", "Si", "Si", "Si", "Si", "Si", "Si", "Si", "Si", "Si", "Si", "Si", "Si", "Si", "Si", "Si", "Si", "Si", "Si", "Si", "Si", "Si", "Si", "Si", "Si", "Si", "Si", "Si", "Si", "Si", "Si", "Si", "Si", "Si", "Si", "Si", "Si", "Si", "Si", "Si", "Si", "Si", "Si", "Si", "Si", "Si", "Si", "Si", "Si", "Si", "Si", "Si", "Si", "Si", "Si", "Si", "Si", "Si"], "cell": [[10.8802, -8.1601, -8.1601], [10.8802, -8.1601, 8.1601], [-10.8802, -8.1601, -8.1601]], "positions": [[15.17, -15.19, -6.96], [8.11, -21.79, -8.18], [17.62, -15.0, -1.37], [12.47, -18.21, -4.41], [6.87, -12.26, -9.51], [2.72, -16.3, -13.6], [9.54, -12.24, -6.75], [5.46, -16.3, -10.89], [9.59, -15.0, -4.15], [5.44, -19.1, -8.16], [12.23, -12.19, -4.03], [8.15, -16.32, -8.17], [12.24, -15.0, -1.43], [8.21, -19.02, -5.45], [14.99, -12.33, -1.41], [10.95, -16.48, -5.44], [17.66, -9.53, -1.36], [13.58, -13.66, -5.52], [17.71, -12.23, 1.4], [13.66, -16.52, -2.83], [20.42, -9.53, 1.3], [16.26, -13.7, -2.84], [4.11, -9.64, -9.46], [0.04, -13.58, -13.64], [6.81, -9.56, -6.8], [2.74, -13.61, -10.79], [9.52, -6.8, -6.8], [5.44, -10.98, -10.87], [6.8, -12.23, -4.03], [2.74, -16.33, -8.15], [9.49, -9.49, -4.1], [5.48, -13.6, -8.16], [12.25, -6.77, -4.04], [8.19, -10.9, -8.14], [9.52, -12.24, -1.34], [5.42, -16.28, -5.46], [12.3, -9.51, -1.41], [8.16, -13.6, -5.41], [14.99, -6.82, -1.32], [10.91, -10.86, -5.42], [12.26, -12.24, 1.32], [8.21, -16.25, -2.76], [14.97, -9.54, 1.36], [10.84, -13.61, -2.78], [17.69, -6.78, 1.37], [13.68, -10.87, -2.75], [17.7, -9.47, 4.03], [13.57, -13.61, -0.05], [1.4, -9.52, -6.79], [-2.73, -13.64, -10.91], [4.05, -6.77, -6.86], [0.09, -10.98, -10.96], [4.08, -9.51, -4.08], [-0.08, -13.66, -8.08], [6.76, -6.82, -4.11], [2.67, -10.97, -8.13], [9.51, -4.14, -4.11], [5.44, -8.2, -8.12], [6.8, -9.51, -1.33], [2.71, -13.6, -5.45], [9.49, -6.84, -1.35], [5.43, -10.88, -5.43], [12.15, -4.16, -1.29], [8.12, -8.16, -5.47], [6.73, -12.2, 1.41], [2.69, -16.29, -2.69], [9.58, -9.56, 1.35], [5.42, -13.57, -2.64], [12.25, -6.82, 1.38], [8.16, -10.85, -2.68], [14.97, -4.11, 1.38], [10.88, -8.16, -2.73], [12.24, -9.54, 4.09], [8.13, -13.57, 0.05], [14.94, -6.77, 4.11], [10.93, -10.86, -0.05], [17.71, -6.8, 6.81], [13.59, -10.9, 2.7], [-1.32, -6.81, -6.84], [-5.48, -10.8, -10.92], [1.34, -6.79, -4.06], [-2.68, -10.84, -8.18], [4.04, -4.08, -4.08], [0.04, -8.19, -8.19], [1.31, -9.59, -1.43], [-2.74, -13.56, -5.4], [4.11, -6.75, -1.42], [0.0, -10.81, -5.43], [6.89, -3.94, -1.51], [2.74, -8.11, -5.42], [9.61, -1.35, -1.47], [5.4, -5.44, -5.46], [3.95, -9.57, 1.51], [0.01, -13.58, -2.73], [6.87, -6.72, 1.3], [2.76, -10.89, -2.73], [9.5, -4.06, 1.42], [5.49, -8.21, -2.74], [6.91, -9.59, 4.17], [2.67, -13.46, 0.09], [9.53, -6.8, 4.07], [5.41, -10.81, 0.04], [12.24, -4.06, 4.05], [8.2, -8.21, 0.0], [12.24, -6.73, 6.85], [8.21, -10.9, 2.7], [14.96, -4.04, 6.86], [10.89, -8.18, 2.72], [-1.33, -4.12, -4.1], [-5.48, -8.12, -8.14], [-1.38, -6.82, -1.37], [-5.43, -10.89, -5.46], [1.29, -4.06, -1.32], [-2.74, -8.08, -5.46], [4.03, -1.33, -1.34], [0.05, -5.46, -5.48], [1.29, -6.89, 1.37], [-2.76, -10.92, -2.72], [4.09, -4.02, 1.29], [-0.01, -8.16, -2.73], [6.8, -1.33, 1.35], [2.63, -5.37, -2.71], [4.05, -6.91, 4.0], [-0.03, -10.94, -0.02], [6.75, -4.09, 4.09], [2.69, -8.21, -0.04], [9.45, -1.34, 4.07], [5.47, -5.29, -0.07], [9.49, -4.1, 6.78], [5.61, -8.26, 2.73], [12.22, -3.84, 9.7], [8.18, -8.15, 5.47], [-1.35, -1.37, -1.34], [-5.59, -5.28, -5.37], [1.33, -1.34, 1.36], [-2.69, -5.45, -2.72], [4.05, 1.47, 1.38], [-0.02, -2.75, -2.71], [4.13, -1.36, 4.04], [-0.05, -5.48, 0.05], [6.75, 1.47, 4.06], [2.68, -2.71, -0.01], [3.83, 4.28, 4.12], [0.0, 0.01, 0.0]]}}, "run_times": ["r²SCAN relaxation of the crystal's own cell in VASP (2 atoms): 25 s on 16 vCPUs (AMD EPYC).", "r²SCAN relaxation in VASP (144 atoms): 186 s on 32 vCPUs (AMD EPYC).", "a leg of a r²SCAN trajectory in VASP, 6 runs (144 atoms): 362 to 3,626 s each on 32 vCPUs (AMD EPYC, Intel Xeon).", "single points in VASP (r²SCAN, PBEsol, RPBE), 2 runs (144 atoms): 111 to 143 s each on 32 vCPUs (Intel Xeon).", "single point in VASP (r²SCAN), 4 runs (144 atoms): 182 to 532 s each on 32 vCPUs (AMD EPYC, Intel Xeon).", "single points in VASP (r²SCAN, HSE06), 2 runs (144 atoms): 1,165 to 1,290 s each on 32 vCPUs (AMD EPYC).", "r²SCAN single point in VASP, with Bader's charges by critic2 (144 atoms): 74 s on 32 vCPUs (AMD EPYC)."]}